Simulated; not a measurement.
{"formula": "Li5SbS", "space_group": "P4/mmm", "property": "refractive index and optical absorption", "method": {"name": "r²SCAN by independent particles, moved to HSE06's gap, without excitons, local fields, phonons or spin–orbit coupling", "program": "dft", "known_error": "In our tests on 54 crystals with direct gaps over 1.2 eV, it missed the refractive index measured below the gap by 3% on average, while Abbe numbers were about a quarter too high, and absorption near the edge was often only half the measured."}, "notes": ["If p, d or f levels of Sb form a band edge, spin–orbit coupling mixes them, which can brighten a weak or forbidden transition, though not one that parity forbids.", "The onsets share the error of HSE06's gap. In our tests on 150 semiconductors to which it gave 1 to 4 eV, HSE06 missed the measured gap by 0.3 eV on average, and was up to about 1 eV too narrow in ionic ones."], "caution": "Some of these results are doubtful; see the notes after them.", "values": {"refractive_index_at_long_wavelengths": 2.48, "electronic_permittivity": 6.14, "refractive_index_at_589_nm": 2.71, "refractive_index_at_589_nm_by_polarisation": {"across c": 2.73, "along c": 2.67}, "birefringence_at_long_wavelengths": 0.029, "birefringence_at_589_nm": 0.057, "abbe_number": null, "onset_of_direct_absorption_at_1_per_μm_eV": 2.6, "onset_above_band_gap_eV": 1.45, "onset_of_direct_absorption_at_10_per_μm_eV": 3.34, "direct_absorption_at_589_nm_per_μm": 0.13, "efficiency_of_an_ideal_solar_cell_0.5_μm_thick_by_direct_absorption_percent": 5.1}, "structure": {"cell": {"a": 4.297, "c": 6.372}, "sites": [["Li", "1a", 0, 0, 0], ["Li", "4i", 0, 0.5, 0.2861], ["Sb", "1c", 0.5, 0.5, 0], ["S", "1b", 0, 0, 0.5]], "relaxed_in": "r²SCAN", "starting_structure": "a calculated one from the Materials Project"}, "ground_state": {"method": "r²SCAN", "program": "dft", "energy_above_hull_meV_per_atom": 56, "magnetic_order": "none"}, "notes_on_the_results": {"notes": ["Every transition is moved up by 0.23 eV, which makes the least direct gap 1.99 eV, as in HSE06. The band gap in HSE06 is 1.15 eV, and without phonons nothing is absorbed between the two.", "The transition across r²SCAN's least direct gap, at Γ, is weak: its Kane energy 2|p|²/m is 0.14 eV, as a mean over polarisations (0.21 across c and 0.00 along c). That is summed over the 2 transitions within about 0.03 eV of the lowest. The first transition at that point whose mean Kane energy is 1 eV or more lies 0.59 eV higher.", "Direct absorption that is under 1 per μm, but can still matter in a thick piece, begins at the least direct gap of 1.99 eV.", "The polarisations' onsets lie close together: their spread, from where one reaches 1 per μm to where all do, is 0.06 eV.", "Up to 9 eV, the mean ε₂, smoothed by 0.1 eV, has peaks of 15 at 4.8 eV and 8.9 at 6.0 eV.", "Light of 589 nm lies above the direct gap, so the index there is the real part of a complex one, which we haven't tested and which can change fast with the wavelength. The mean index rises by 0.2189 from 656 to 486 nm, for an Abbe number of 7.8, which doesn't count, since the crystal absorbs at or near those wavelengths.", "Sunlight (AM1.5G) offers 42.7 mA/cm² above the band gap of 1.15 eV, of which a film 500 nm thick on a mirror, with no reflection at its front, absorbs 6.9 by direct transitions. With only the radiative loss of a perfect absorber with that gap, a film's efficiency would be 5.1%. With so indirect a gap a real film also absorbs with a phonon's help, as silicon does, and could be far more efficient.", "Spin–orbit coupling, which is left out, narrows the least direct gap by 0.17 eV, and may move the onsets by as much. The absorption at 589 nm could then be much stronger.", "The remaining notes are on the crystal's structure and ground state.", "Without spin–orbit coupling, a narrow gap in r²SCAN of a compound of Sb, Te, Hg or Tl can be too wide as well as too narrow."]}, "run_times": {"this_property": ["HSE06 single point with band energies (7 atoms, 245 k-points, bands at 3 k-points): 6 s on 16 vCPUs (AMD EPYC).", "r²SCAN single point with independent-particle optics (7 atoms, 150 k-points, 75-point k-mesh for the optics, 43 bands, k·p interpolation between the k-points): 28 s on 4 vCPUs (Intel Xeon).", "r²SCAN single point with independent-particle optics (7 atoms, 150 k-points, 1 k-point for the optics, 12 empty bands): 6 s on 4 vCPUs (Intel Xeon).", "Together these used 3.9 vCPU-minutes."]}}